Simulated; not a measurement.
{"formula": "B4C", "space_group": "Cm", "property": "the band gap in LAK, TASK, mTASK or HLE17, semilocal stand-ins for a hybrid", "method": {"name": "a meta-GGA made for gaps, starting from the crystal as relaxed in r²SCAN", "program": "VASP 6.6.1", "settings": {"functional": "TASK"}, "run_in": "TASK", "in_general": "Each meta-GGA is self-consistent on the ground state's structure and magnetic order, without spin–orbit coupling. In our tests against measured gaps, mean errors for s–p semiconductors and wide-gap insulators were: TASK +0.1 and −0.5 eV, mTASK +0.4 and +0.5, LAK −0.2 and −2.4, HLE17 −0.3 and −1.7, and r²SCAN −0.6 and −2.5. All were low for oxides with empty d shells, and TASK averaged −0.7 in oxides and fluorides. VASP gives the levels, and our own scripts find the band edges. Any check in GPAW calls Libxc through a wrapper of our own for LAK and HLE17, and makes some of its PAW files afresh.", "caveats": ["Real boron carbide has mostly B₁₁C icosahedra and C–B–C chains, and is rhombohedral because the C takes different places in different icosahedra. In this ordered monoclinic model it always takes the same."]}, "values": {"band_gap_in_TASK_in_eV": 3.54, "excess_of_the_least_direct_gap_over_the_band_gap_in_TASK_in_eV": 0.27}, "structure": {"cell": {"a": 8.753, "b": 5.594, "c": 5.045, "beta": 118.8}, "sites": [["B", "2a", 0, 0, 0], ["B", "2a", 0.1852, 0, 0.6568], ["B", "2a", 0.3834, 0, 0.6312], ["B", "2a", 0.6939, 0, 0.8083], ["B", "4b", 0.0249, 0.1625, 0.324], ["B", "4b", 0.1327, 0.2568, 0.1185], ["B", "4b", 0.2509, 0.2543, 0.5141], ["B", "4b", 0.3566, 0.161, 0.304], ["C", "2a", 0.1965, 0, 0.9944], ["C", "2a", 0.5729, 0, 0.9232], ["C", "2a", 0.8177, 0, 0.701]], "relaxed_in": "r²SCAN", "starting_structure": "a calculated one from the Materials Project"}, "notes_on_the_results": {"notes": ["Band gap in TASK, by VASP, on the structure that r²SCAN gave: 3.54 eV, indirect, from the zone-boundary point k = (1, 0, 0) to the zone-boundary point k = (1, 0, −0.5). The least direct gap is 3.81 eV, at the zone-boundary point k = (1, 0, 0). Here k is in the reciprocal axes of the conventional cell.", "Band gap in r²SCAN itself, by our DFT code in the ground state: 3.22 eV, indirect, from the zone-boundary point k = (1, 0, 0) to the zone-boundary point k = (0, 0, 0.5)."]}, "run_times": {"this_calculation": ["VASP, TASK ground state and band-edge search (15 atoms, 80 k-points): 89 s on 16 vCPUs (AMD EPYC)."]}}